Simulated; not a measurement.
{"formula": "La4RuAg", "space_group": "F-43m", "property": "electric field gradients and quadrupole couplings", "method": {"name": "r²SCAN", "program": "dft", "known_error": "In our tests on 74 crystals, 83 quadrupole couplings of various elements lay typically 10% from the measured ones, and within 25% four times in five, though small ones can be far off."}, "notes": ["The gradients are for atoms at rest. Vzz is the tensor's principal value of largest size. A coupling is the size of eQVzz/h, for the isotope's tabulated quadrupole moment Q (Stone, IAEA, INDC(NDS)-0833, 2021). A site's number counts its element's sites in the structure's order."], "caution": "Some of these results are doubtful; see the notes after them.", "structure": {"cell": {"a": 14.079}, "sites": [["La", "16e", 0.0982, 0.0982, 0.0982], ["La", "24f", 0.3091, 0, 0], ["La", "24g", 0.5612, 0.25, 0.25], ["Ru", "16e", 0.8862, 0.8862, 0.8862], ["Ag", "16e", 0.3281, 0.3281, 0.3281]], "relaxed_in": "r²SCAN", "starting_structure": "a calculated one from the Alexandria database"}, "values": {"sites": {"La1": {"Vzz_1e21_V_per_m2": -11.8, "asymmetry": 0.0, "Vzz_axis": "along ⟨111⟩", "isotope": "139La", "quadrupole_coupling_size_MHz": 58.6, "highest_NQR_line_MHz": 12.6}, "La2": {"Vzz_1e21_V_per_m2": -1.77, "asymmetry": 0.29, "Vzz_axis": "along ⟨110⟩ (towards a neighbouring Ag)", "isotope": "139La", "quadrupole_coupling_size_MHz": 8.81, "highest_NQR_line_MHz": 1.87}, "La3": {"Vzz_1e21_V_per_m2": -8.1, "asymmetry": 0.75, "Vzz_axis": "along ⟨100⟩", "isotope": "139La", "quadrupole_coupling_size_MHz": 40.3, "highest_NQR_line_MHz": 8.13}, "Ru": {"Vzz_1e21_V_per_m2": 5.6, "asymmetry": 0.0, "isotope": "101Ru", "quadrupole_coupling_size_MHz": 62.3, "highest_NQR_line_MHz": 18.7}, "Ag": {"Vzz_1e21_V_per_m2": -4.0, "asymmetry": 0.0}}}, "ground_state": {"method": "r²SCAN", "program": "dft", "energy_above_hull_meV_per_atom": 19, "magnetic_order": "none"}, "notes_on_the_results": {"notes": ["At Ru and Ag, a coarser mesh of k-points may change the gradient by up to a quarter, or by 0.04 × 10²¹ V/m² where it is small."]}, "run_times": {"this_property": ["r²SCAN single point with electric field gradients (24 atoms, 7×7×7 k-mesh): 25 s on 16 vCPUs (AMD EPYC).", "r²SCAN single point with electric field gradients (24 atoms, 5×5×5 k-mesh): 81 s on 4 vCPUs (Intel Xeon).", "Together these used 12 vCPU-minutes."]}}